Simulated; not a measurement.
{"formula": "Hf2GeAs", "space_group": "P4/mmm", "property": "electric field gradients and quadrupole couplings", "method": {"name": "r²SCAN", "program": "dft", "known_error": "In our tests on 74 crystals, 83 quadrupole couplings of various elements lay typically 10% from the measured ones, and within 25% four times in five, though small ones can be far off."}, "notes": ["The gradients are for atoms at rest. Vzz is the tensor's principal value of largest size. A coupling is the size of eQVzz/h, for the isotope's tabulated quadrupole moment Q (Stone, IAEA, INDC(NDS)-0833, 2021). A site's number counts its element's sites in the structure's order.", "Spin–orbit coupling is left out, which can move the gradients at and beside Hf. In our tests it moved some heavy elements' by next to nothing, and Bi's in Bi₂Se₃ by over half."], "caution": "Some of these results are doubtful; see the notes after them.", "structure": {"cell": {"a": 3.825, "c": 5.403}, "sites": [["Hf", "1a", 0, 0, 0], ["Hf", "1d", 0.5, 0.5, 0.5], ["Ge", "1b", 0, 0, 0.5], ["As", "1c", 0.5, 0.5, 0]], "relaxed_in": "r²SCAN", "starting_structure": "a calculated one from the Alexandria database"}, "values": {"sites": {"Hf1": {"Vzz_1e21_V_per_m2": -7.68, "asymmetry": 0.0, "isotope": "177Hf", "quadrupole_coupling_size_MHz": 626, "highest_NQR_line_MHz": 134}, "Hf2": {"Vzz_1e21_V_per_m2": 7.32, "asymmetry": 0.0, "isotope": "177Hf", "quadrupole_coupling_size_MHz": 596, "highest_NQR_line_MHz": 128}, "Ge": {"Vzz_1e21_V_per_m2": 0.34, "asymmetry": 0.0, "isotope": "73Ge", "quadrupole_coupling_size_MHz": 1.61, "highest_NQR_line_MHz": 0.268}, "As": {"Vzz_1e21_V_per_m2": -0.48, "asymmetry": 0.0, "Vzz_axis": "along c (towards a neighbouring Hf)", "isotope": "75As", "quadrupole_coupling_size_MHz": 3.64, "highest_NQR_line_MHz": 1.82}}}, "ground_state": {"method": "r²SCAN", "program": "dft", "energy_above_hull_meV_per_atom": 23, "magnetic_order": "none"}, "notes_on_the_results": {"notes": ["At As, a coarser mesh of k-points changes the gradient by 9%.", "By Löwdin's projections, As's p orbital along the axis of Vzz holds 1.29 electrons, and the two across it 1.30 each on average. These counts move charge from anions to cations, so they compare only between sites with like neighbours, and to about 0.03 electron. In our tests an imbalance of under 0.2 electron followed the gradient poorly.", "At Hf1, Hf2 and Ge, a coarser mesh of k-points may change the gradient by up to a quarter, or by 0.04 × 10²¹ V/m² where it is small."]}, "run_times": {"this_property": ["r²SCAN single point with electric field gradients (4 atoms, 12,348 k-points): 12 s on 16 vCPUs (AMD EPYC).", "r²SCAN single point with electric field gradients (4 atoms, 4,840 k-points): 50 s on 4 vCPUs (Intel Xeon).", "r²SCAN single point (4 atoms, 2,592 k-points): 44 s on 4 vCPUs (Intel Xeon).", "Together these used 9.5 vCPU-minutes."]}}